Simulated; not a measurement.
{"formula": "In2Te5", "space_group": "I4/m", "property": "shifts of the vibrations at Γ with pressure", "method": {"name": "harmonic modes at Γ, from force constants by displacements in r²SCAN+rVV10, in cells with 2% less and more volume, with the shape and atoms relaxed", "program": "The DFT code, with our own scripts for the modes and their slopes", "known_error": "In our tests on 14 insulators without moments, half of 62 measured slopes, all under 10 cm⁻¹ per GPa, were met within 0.4, and nine in ten within 1.1."}, "notes": ["A Grüneisen parameter is −d ln ν/d ln V, and a slope is that times the frequency over the bulk modulus, both at zero pressure and 0 K.", "Under 50 cm⁻¹ neither a Grüneisen parameter nor a slope counts as a value, since a small error in the forces can change them much.", "In our tests, two codes' Grüneisen parameters differed by up to 0.15 for lines above 170 cm⁻¹, and mostly by up to 0.4 for those from 90 to 150, and none under 90 was compared. For a line near 90 cm⁻¹ that pressure softens fast, they were −5.9 and −4.4.", "Polar modes are taken at their transverse frequencies.", "The values leave out spin–orbit coupling.", "The remaining notes are on the crystal's structure and ground state.", "The gap in r²SCAN+rVV10 is typically 20 to 30% too narrow, by our tests."], "structure": {"cell": {"a": 8.105, "c": 7.352}, "sites": [["In", "4d", 0, 0.5, 0.25], ["Te", "2a", 0, 0, 0], ["Te", "8h", 0.1947, 0.3201, 0]], "relaxed_in": "r²SCAN+rVV10", "starting_structure": "a calculated one from the Alexandria database"}, "values": {"highest_mode_slope_cm-1_per_GPa": 4.2, "highest_mode_gruneisen_parameter": 0.46, "least_gruneisen_parameter_of_modes_from_50_cm-1": 0.2, "modes": [{"frequency_cm-1": 45, "symmetry": "Eg", "allowed_in": "Raman", "gruneisen_parameter": null, "slope_cm-1_per_GPa": null, "kinetic_energy_and_motion": "In 54%, Te 46%"}, {"frequency_cm-1": 62, "symmetry": "Eu", "allowed_in": "infrared", "gruneisen_parameter": 0.2, "slope_cm-1_per_GPa": 0.6, "kinetic_energy_and_motion": "Te 76%, In 24%"}, {"frequency_cm-1": 83, "symmetry": "Au", "allowed_in": "infrared", "gruneisen_parameter": 0.3, "slope_cm-1_per_GPa": 1.1, "kinetic_energy_and_motion": "Te 89%"}, {"frequency_cm-1": 84, "symmetry": "Bg", "allowed_in": "Raman", "gruneisen_parameter": 0.2, "slope_cm-1_per_GPa": 0.8, "kinetic_energy_and_motion": "Te 72%, In 28%"}, {"frequency_cm-1": 97, "symmetry": "Ag", "allowed_in": "Raman", "gruneisen_parameter": 1.0, "slope_cm-1_per_GPa": 4.4, "kinetic_energy_and_motion": "Te 100%"}, {"frequency_cm-1": 98, "symmetry": "Eu", "allowed_in": "infrared", "gruneisen_parameter": 1.5, "slope_cm-1_per_GPa": 6.8, "kinetic_energy_and_motion": "Te 98%"}, {"frequency_cm-1": 103, "symmetry": "Bg", "allowed_in": "Raman", "gruneisen_parameter": 0.2, "slope_cm-1_per_GPa": 1.1, "kinetic_energy_and_motion": "Te 85%, In 15%"}, {"frequency_cm-1": 109, "symmetry": "Bu", "allowed_in": "neither Raman nor infrared", "gruneisen_parameter": 0.3, "slope_cm-1_per_GPa": 1.3, "kinetic_energy_and_motion": "Te 100%"}, {"frequency_cm-1": 130, "symmetry": "Ag", "allowed_in": "Raman", "gruneisen_parameter": 0.2, "slope_cm-1_per_GPa": 1.4, "kinetic_energy_and_motion": "Te 100%"}, {"frequency_cm-1": 143, "symmetry": "Eg", "allowed_in": "Raman", "gruneisen_parameter": 0.7, "slope_cm-1_per_GPa": 4.4, "kinetic_energy_and_motion": "Te 54%, In 46%; stretches In–Te"}, {"frequency_cm-1": 156, "symmetry": "Au", "allowed_in": "infrared", "gruneisen_parameter": 0.3, "slope_cm-1_per_GPa": 1.9, "kinetic_energy_and_motion": "In 63%, Te 37%; stretches In–Te"}, {"frequency_cm-1": 161, "symmetry": "Eu", "allowed_in": "infrared", "gruneisen_parameter": 0.6, "slope_cm-1_per_GPa": 4.4, "kinetic_energy_and_motion": "Te 53%, In 47%; stretches In–Te"}, {"frequency_cm-1": 194, "symmetry": "Bg", "allowed_in": "Raman", "gruneisen_parameter": 0.46, "slope_cm-1_per_GPa": 4.2, "kinetic_energy_and_motion": "In 57%, Te 43%; stretches In–Te"}], "bulk_modulus_GPa": 21, "percent_change_of_axes_for_1_percent_of_volume": {"a": 0.39, "c": 0.22}}, "ground_state": {"method": "r²SCAN+rVV10", "program": "dft", "energy_above_hull_meV_per_atom": 0, "magnetic_order": "none"}, "notes_on_the_results": {"notes": ["A separate calculation of its harmonic spectrum, by frozen waves, found no imaginary mode at its own wavevectors."]}, "run_times": {"this_property": ["r²SCAN+rVV10 relaxation in a fixed cell, 5 runs (7 atoms, 192 k-points): from 8 s (1 step) to 14 s (4 steps) on 16 vCPUs (AMD EPYC), summing to 58 s.", "r²SCAN+rVV10 finite-difference Γ-point phonons with their ground state, 4 runs (7 atoms): from 45 s (96 k-points) to 2.4 min (360 k-points) on 16 vCPUs, summing to 5.7 min.", "Together these used 1.8 vCPU-hours."]}}